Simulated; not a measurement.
{"series": "Loss of vinyl from M(vinyl)(OMe)3 as a radical, in the gas", "what_changes": "the central atom, M", "about": "These values are gathered from the members' own records, and the series may have further members that aren't given here. A pair of members is compared in the methods that have both. The methods disagree on it if two put it in opposite orders, each by more than any stated margin, and it's otherwise too close to tell if one is within that margin. Signs are counted likewise. A percentage is null where the mean size is within the margin. Agreement between methods doesn't show that they're right.", "quantities": [{"quantity": "the reaction's enthalpy at 298 K, in kJ/mol", "methods_and_checks": [{"for": ["Ti(vinyl)(OMe)3", "Zr(vinyl)(OMe)3", "Hf(vinyl)(OMe)3"], "about": "Single points, in Gaussian bases, on PBE0-D3(BJ) structures, with shared vibrational and spin–orbit terms. CCSD(T) is in a triple-zeta basis, with MP2's correction to quadruple zeta. A member may never have been made. The check that follows covers only the members that are marked as within it. On 30 measured transition metals' bond enthalpies (nearly all to F, Cl or methyl, and none of them to Zr or Hf), ωB97M-V is off by a mean of 18 kJ/mol (4.8%), and passes the marks that were set beforehand."}, {"for": ["Si(vinyl)(OMe)3"], "about": "Single points, in Gaussian bases, on PBE0-D3(BJ) structures, with shared vibrational and spin–orbit terms. CCSD(T) is in a triple-zeta basis, with MP2's correction to quadruple zeta. A member may never have been made. The check that follows covers only the members that are marked as within it. On 36 measured main-group bond enthalpies (nearly all to H, halogens or alkyls, and none of them to Ga or In), ωB97M-V is off by a mean of 10 kJ/mol (3.1%), and passes the marks that were set beforehand."}], "members": [{"member": "Ti(vinyl)(OMe)3", "ωB97M-V": 262.3, "PBE0-D3(BJ)": 263.2, "r²SCAN-D4": 272.0, "ωB97M(2)": 276.1, "CCSD(T)": 278.1}, {"member": "Zr(vinyl)(OMe)3", "ωB97M-V": 334.1, "PBE0-D3(BJ)": 321.5, "r²SCAN-D4": 308.0, "ωB97M(2)": 333.1, "CCSD(T)": 332.0}, {"member": "Hf(vinyl)(OMe)3", "ωB97M-V": 359.9, "PBE0-D3(BJ)": 343.5, "r²SCAN-D4": 330.1, "ωB97M(2)": 358.9, "CCSD(T)": 354.9}, {"member": "Si(vinyl)(OMe)3", "ωB97M-V": 445.7, "PBE0-D3(BJ)": 420.5, "r²SCAN-D4": 402.2, "ωB97M(2)": 443.3, "CCSD(T)": 438.4}], "agreement": {"margin": 4.0, "all methods": {"on_each_member's_sign": {"agree": 4, "disagree": 0}, "on_each_pair's_order": {"agree": 6, "disagree": 0}}, "PBE0-D3(BJ) against ωB97M-V": {"on_each_member's_sign": {"agree": 4, "disagree": 0}, "on_each_pair's_order": {"agree": 6, "disagree": 0}, "mean_difference": -13.3, "mean_absolute_difference_as_percent_of_the_mean_size": 3.9, "mean_absolute_difference_in_changes_between_members_as_percent_of_their_mean_size": 14.3}, "r²SCAN-D4 against ωB97M-V": {"on_each_member's_sign": {"agree": 4, "disagree": 0}, "on_each_pair's_order": {"agree": 6, "disagree": 0}, "mean_difference": -22.4, "mean_absolute_difference_as_percent_of_the_mean_size": 7.8, "mean_absolute_difference_in_changes_between_members_as_percent_of_their_mean_size": 28.4}, "ωB97M(2) against ωB97M-V": {"on_each_member's_sign": {"agree": 4, "disagree": 0}, "on_each_pair's_order": {"agree": 6, "disagree": 0}, "mean_difference": 2.35, "mean_absolute_difference_as_percent_of_the_mean_size": 1.3, "mean_absolute_difference_in_changes_between_members_as_percent_of_their_mean_size": 8.4}, "CCSD(T) against ωB97M-V": {"on_each_member's_sign": {"agree": 4, "disagree": 0}, "on_each_pair's_order": {"agree": 6, "disagree": 0}, "mean_difference": 0.35, "mean_absolute_difference_as_percent_of_the_mean_size": 2.2, "mean_absolute_difference_in_changes_between_members_as_percent_of_their_mean_size": 12.5}}}, {"quantity": "the length of the bond that breaks, in Å", "methods_and_checks": ["Relaxed in PBE0-D3(BJ), in the DFT code. On 33 measured gas-phase bond lengths, PBE0-D3(BJ) is off by a mean of 0.009 Å (0.5%), and passes the marks that were set beforehand."], "members": [{"member": "Ti(vinyl)(OMe)3", "PBE0-D3(BJ)": 2.075}, {"member": "Zr(vinyl)(OMe)3", "PBE0-D3(BJ)": 2.239}, {"member": "Hf(vinyl)(OMe)3", "PBE0-D3(BJ)": 2.218}, {"member": "Si(vinyl)(OMe)3", "PBE0-D3(BJ)": 1.846}]}]}